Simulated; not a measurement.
{"property": "hyperfine couplings of a paramagnetic defect, as ESR and ENDOR would see them", "host": "rock-salt MgO", "formula": "MgO", "defect": "vanadium (V, which isn't a vacancy) on a site of Mg", "symbol": "V_Mg", "charge": 2, "spin_S": "1/2", "method": "Every coupling is calculated by DFT, and not measured, in the plane-wave PAW program VASP 6.6.1 (a patched build), with the tensors as in Szász, Hornos, Marsman and Gali (Phys. Rev. B 88, 075202). Each is under its method's name: the screened hybrid HSE06; DD-PBE0, an unscreened hybrid with a share of 1/ε∞ = 0.333 of exact exchange (with ε∞ from r²SCAN in our DFT code); the meta-GGA r²SCAN; or the GGA PBEsol. With less exact exchange a trapped carrier tends to spread further. The cell has 160 sites, on r²SCAN's lattice from our DFT code, with the Γ point alone, a cutoff of 405 eV and the PAW files Mg_pv, O and V_pv. The starting structure and the spin came from an earlier search over sites, shapes and spins, in r²SCAN and HSE06 in our DFT code. HSE06 relaxed it at that spin, aiming at forces under 0.05 eV/Å. Each method was then made self-consistent at that one structure and spin, from HSE06's orbitals. The contact term includes VASP's perturbative term for the core's polarisation at O and V, which VASP finds with a GGA's potential in every method. It leaves out the frozen core's polarisation at Mg. The calculation is scalar-relativistic, with no spin–orbit coupling, and so has no g shift and no orbital term. It has no vibrations either. Nuclear spins, moments and abundances are from EasySpin's table, after Stone (IAEA INDC(NDS)-0658 and 0650). For V the quadrupole moment is from Stone's later table (INDC(NDS)-0833).", "lab_check": "For transition-metal guests' own nuclei, the method missed its check against 28 measured couplings: HSE06's median error in a coupling's size was 39%, with 8 within 30%. DD-PBE0's was 39%, r²SCAN's 51% and PBEsol's 48%. Even the 16 d³ and d⁵ ions of V to Fe, which have little orbital moment, were all too small in size in HSE06, by 30 to 57%. The 5 d⁷ and d⁸ ions of Co, Ni and Cu, whose orbital term is left out, were all too large, by 15 to 216%. For nuclei other than transition-metal guests' own, the method passed its check against 73 measured couplings of 45 centres: HSE06's median error in a coupling's size was 7%, with 65 within 30%. DD-PBE0's was 7%, r²SCAN's 10% and PBEsol's 19%. HSE06's median error in 16 measured quadrupole couplings' sizes was 8%, and 58 of 71 centres had the point group of their source's model. Signs weren't checked, and many of the measured values were read from abstracts or from others' tables. Another 8 measured centres have no finished calculation.", "known_error": "In tests in HSE06 on a few centres, the largest coupling of the atom with the most spin changed by up to 7% in a cell twice as large (5 centres, in SiC, AlN, Si₃N₄ and HfO₂), by up to 3% with a higher cutoff and finer grids (9 centres), and by under 1% when relaxed further (10). In the first two of those tests, weaker couplings changed by up to 11% and 6%. All of those were at the Γ point. For five more centres in smaller cells of InGaZnO₄, In₂O₃ and ZnO, three of them at a mean-value point, the higher cutoff and finer grids changed none by over 4%. In narrower gaps the spin reaches further, and the errors are larger: for Se⁺ in Si, in PBEsol, 512 sites on a mesh changed the nearest Si's coupling by about 20%, and a weaker one by over a factor of two. Each PAW file was tested on a few small radicals or free ions, against all-electron X2C in PySCF in the same functional, with the coupling's operator by our own code. Each isotope below has VASP's error in a for the worst test with s-like spin, and for the worst with pure p or d spin, whose a comes from polarisation alone, where there was such a test. Those errors are percentages of the all-electron HSE06 value, and a positive one lies on the side away from zero. With p or d spin, much of r²SCAN's and PBEsol's difference from HSE06 in a is this error in the core's treatment, so b and the atoms' spins compare the functionals more fairly. The field gradients weren't tested in that way. Quadrupole couplings of B, Zn, Ga, Ge and In may be somewhat off. Searching 47 defects again, with three times the random moves, found a state that was over 0.1 eV lower at 5 of their 154 stable charges (3%), all in oxides.", "definitions": "Couplings are for H = S·A·I, with the state's whole spin S, and include the sign of the isotope's magnetic moment. The isotropic part a is the contact term. The axial part b is half of the dipolar principal value of largest size, so an axial tensor has a + 2b along its axis and a − b across it. At g = 2, 28.0 MHz splits a line by 1 mT. Vzz is the electric field gradient's principal value of largest size, and η is |Vxx − Vyy|/|Vzz|. In the methods other than HSE06, b and Vzz are from the principal values whose axes lie nearest to HSE06's. An atom's spin is the net spin, in electrons, of all the space that is nearer to it than to any other atom, so a vacancy's is shared among its neighbours. The parts by angular momentum are those within its PAW sphere, which misses much of a diffuse orbital and can take in some of a neighbour's. Places are in Å from the defect's middle. They and the axes are in the Cartesian frame of the primitive cell below. A small v is a vacancy.", "notes": ["Spin lies in the d shell of V. Except in high-spin d⁵ and octahedral d³, the missing orbital term can change its couplings by up to a factor of three, or even their sign."], "structure_in_HSE06": {"in_words": "One V lies on a 6-fold site of Mg, with 6 O at 1.90 to 1.99 Å.", "atoms_as_element_x_y_z_spin": ["V 0.00 0.00 0.00 0.96", "O 0.00 1.90 0.00 -0.02", "O 0.00 -1.90 0.00 -0.02", "O 0.00 0.00 -1.99 0.02", "O 1.99 0.00 0.00 0.02", "O -1.99 0.00 0.00 0.02", "O 0.00 0.00 1.99 0.02"]}, "spin_on_all_atoms_by_element": {"HSE06": {"Mg": 0.0, "O": 0.03, "V": 0.96}, "DD-PBE0": {"Mg": 0.0, "O": 0.03, "V": 0.97}, "r²SCAN": {"Mg": 0.01, "O": 0.03, "V": 0.96}, "PBEsol": {"Mg": 0.01, "O": 0.06, "V": 0.93}}, "isotopes": {"⁵¹V": {"I": "7/2", "γ/2π_MHz/T": 11.213, "Q_barn": -0.052, "natural_abundance_percent": 99.75, "tests_on_radicals": {"with pure d spin": {"all_electron_a_in_HSE06_MHz": -278, "VASP's_error_percent": {"HSE06": 1, "PBEsol": 5}}}}, "¹⁷O": {"I": "5/2", "γ/2π_MHz/T": -5.774, "Q_barn": -0.0256, "natural_abundance_percent": 0.038, "tests_on_radicals": {"with s-like spin": {"all_electron_a_in_HSE06_MHz": -275, "VASP's_error_percent": {"HSE06": 3, "r²SCAN": 15, "PBEsol": 6}}, "with pure p spin": {"all_electron_a_in_HSE06_MHz": -58.8, "VASP's_error_percent": {"HSE06": 5, "r²SCAN": 69, "PBEsol": 19}}, "VASP's_error_in_b_in_HSE06_percent": 2}}, "²⁵Mg": {"I": "5/2", "γ/2π_MHz/T": -2.608, "Q_barn": 0.199, "natural_abundance_percent": 10.0, "tests_on_radicals": {"with s-like spin": {"all_electron_a_in_HSE06_MHz": -177, "VASP's_error_percent": {"HSE06": 0, "r²SCAN": -6, "PBEsol": 0}}, "VASP's_error_in_b_in_HSE06_percent": 1}}}, "about_the_shells": "No symmetry was imposed on the runs. The approximate point group has those of the crystal's operations that keep the nearby atoms within 0.07 Å (0.2 Å in a flexible network, if its bonds match), and the main spins and their couplings within 15%, in HSE06 or on a mesh if one was run. Spins and tensors are averaged over it, since the supercell and its k-point often have less symmetry than the defect. Where they split like nuclei by more than that, the group found is too low. A shell is the nuclei of one element that lie about as far from the defect's middle and whose principal values match within about 5% of the largest, by symmetry or by chance. Its values are their mean, and its place, neighbours and axis are those of one of them. Only the defect's own atoms, those with the most spin and the most strongly coupled are given, and none that lies nearly as close to the defect's image in the next cell. The values are for one frozen structure, whose spin can be gathered on fewer atoms than ESR finds. A real centre that hops or tunnels between like distortions shows their average, and one on another of the host's sites may differ.", "approximate_point_group": "D4h", "shells": [{"nucleus": "⁵¹V", "count": 1, "role": "the defect's own and the one with the most spin in HSE06", "place_Å": "0.00 0.00 0.00", "neighbours": "6 O at 1.90 to 1.99 Å", "spin_on_each_atom": {"HSE06": 0.964, "DD-PBE0": 0.97, "r²SCAN": 0.963, "PBEsol": 0.929}, "spin_in_its_sphere_in_HSE06": {"s": 0.006, "p": 0.009, "d": 0.948}, "isotropic_a_MHz": {"HSE06": -124, "DD-PBE0": -129, "PBEsol": -116}, "core's_part_of_a_in_HSE06_MHz": -246, "axial_b_MHz": {"HSE06": -111, "DD-PBE0": -114, "r²SCAN": -102, "PBEsol": -102}, "principal_values_in_HSE06_MHz": [-346, -12.5, -12.5], "axis_of_b_in_HSE06": "0.00 1.00 0.00", "quadrupole_coupling_eQVzz/h_MHz": {"HSE06": -7.82, "DD-PBE0": -8.17, "r²SCAN": -6.71, "PBEsol": -6.42}, "η_in_HSE06": 0.0}, {"nucleus": "¹⁷O", "count": 4, "place_Å": "1.99 0.00 0.00", "from_the_nearest_atom_with_the_most_spin_Å": 1.99, "neighbours": "1 V at 1.99 Å and 5 Mg at 2.13 to 2.27 Å", "spin_on_each_atom": {"HSE06": 0.021, "DD-PBE0": 0.019, "r²SCAN": 0.024, "PBEsol": 0.027}, "spin_in_its_sphere_in_HSE06": {"p": 0.01}, "isotropic_a_MHz": {"HSE06": 0.23, "DD-PBE0": 0.06, "r²SCAN": -2.78, "PBEsol": 1.32}, "core's_part_of_a_in_HSE06_MHz": 1.89, "axial_b_MHz": {"HSE06": -5.23, "DD-PBE0": -5.1, "r²SCAN": -5.25, "PBEsol": -5.71}, "principal_values_in_HSE06_MHz": [-10.2, 5.78, 5.15], "axis_of_b_in_HSE06": "0.00 0.00 1.00", "quadrupole_coupling_eQVzz/h_MHz": {"HSE06": -2.16, "DD-PBE0": -2.24, "r²SCAN": -2.0, "PBEsol": -1.83}, "η_in_HSE06": 0.57}, {"nucleus": "¹⁷O", "count": 2, "place_Å": "0.00 -1.90 0.00", "from_the_nearest_atom_with_the_most_spin_Å": 1.9, "neighbours": "1 V at 1.90 Å and 5 Mg at 2.16 to 2.37 Å", "spin_on_each_atom": {"HSE06": -0.023, "DD-PBE0": -0.023, "r²SCAN": -0.028, "PBEsol": -0.021}, "spin_in_its_sphere_in_HSE06": {"s": -0.001, "p": -0.024}, "isotropic_a_MHz": {"HSE06": 2.7, "DD-PBE0": 3.24, "r²SCAN": 3.81, "PBEsol": 1.57}, "core's_part_of_a_in_HSE06_MHz": -3.93, "axial_b_MHz": {"HSE06": -0.21, "DD-PBE0": -0.02, "r²SCAN": -0.23, "PBEsol": -0.74}, "principal_values_in_HSE06_MHz": [2.91, 2.91, 2.28], "axis_of_b_in_HSE06": "0.00 1.00 0.00", "quadrupole_coupling_eQVzz/h_MHz": {"HSE06": -1.23, "DD-PBE0": -1.35, "r²SCAN": -1.07, "PBEsol": -0.77}, "η_in_HSE06": 0.0}, {"nucleus": "²⁵Mg", "count": 4, "place_Å": "2.13 0.00 -2.13", "from_the_nearest_atom_with_the_most_spin_Å": 3.01, "neighbours": "6 O at 2.06 to 2.13 Å", "spin_on_each_atom": {"HSE06": 0.002, "DD-PBE0": 0.001, "r²SCAN": 0.002, "PBEsol": 0.003}, "spin_in_its_sphere_in_HSE06": {"s": 0.001}, "isotropic_a_MHz": {"HSE06": -1.43, "DD-PBE0": -1.27, "r²SCAN": -1.63, "PBEsol": -2.22}, "axial_b_MHz": {"HSE06": -0.22, "DD-PBE0": -0.21, "r²SCAN": -0.21, "PBEsol": -0.24}, "principal_values_in_HSE06_MHz": [-1.87, -1.22, -1.21], "axis_of_b_in_HSE06": "0.71 0.00 -0.71", "quadrupole_coupling_eQVzz/h_MHz": {"HSE06": -1.59, "DD-PBE0": -1.61, "r²SCAN": -1.53, "PBEsol": -1.44}, "η_in_HSE06": 0.43}, {"nucleus": "¹⁷O", "count": 8, "place_Å": "4.19 0.00 -2.08", "from_the_nearest_atom_with_the_most_spin_Å": 4.68, "neighbours": "6 Mg at 2.06 to 2.12 Å", "spin_on_each_atom": {"HSE06": 0.0, "DD-PBE0": 0.0, "r²SCAN": 0.001, "PBEsol": 0.001}, "isotropic_a_MHz": {"HSE06": -0.23, "DD-PBE0": -0.2, "r²SCAN": -0.35, "PBEsol": -0.38}, "core's_part_of_a_in_HSE06_MHz": 0.05, "axial_b_MHz": {"HSE06": -0.18, "DD-PBE0": -0.17, "r²SCAN": -0.2, "PBEsol": -0.22}, "principal_values_in_HSE06_MHz": [-0.58, -0.05, -0.05], "axis_of_b_in_HSE06": "0.88 0.00 -0.48", "quadrupole_coupling_eQVzz/h_MHz": {"HSE06": -0.18, "DD-PBE0": -0.18, "r²SCAN": -0.18, "PBEsol": -0.18}, "η_in_HSE06": 0.41}], "agreement_between_methods": {"about": "Each is against HSE06. The overlap is 1 − Σ|s − s′|/Σ(|s| + |s′|) over all atoms, and is 1 where their spins are the same. The counts and the mean are over the shells above that have a principal value of 5 MHz or more in HSE06, and the mean is of the changes' sizes, in the principal value whose axis lies nearest to that of HSE06's largest.", "DD-PBE0": {"overlap_of_the_atoms'_spins": 0.99, "shells_with_the_same_sign_of_a": "2 of 2", "same_strongest_shell": true, "mean_change_in_the_largest_principal_value_percent": 2}, "r²SCAN": {"overlap_of_the_atoms'_spins": 0.98, "shells_with_the_same_sign_of_a": "1 of 2", "same_strongest_shell": true, "mean_change_in_the_largest_principal_value_percent": 21}, "PBEsol": {"overlap_of_the_atoms'_spins": 0.96, "shells_with_the_same_sign_of_a": "2 of 2", "same_strongest_shell": true, "mean_change_in_the_largest_principal_value_percent": 4}}, "host_crystal": {"space_group": "Fm-3m", "primitive_cell_Å": ["2.1019 -2.1019 0.0000", "-2.1019 0.0000 -2.1019", "2.1019 2.1019 0.0000"], "supercell_matrix": [[1, 4, 5], [-1, -2, 3], [3, -2, -1]], "nearest_image_Å": 12.6}, "run_times": ["a rough start in PBEsol or PBEsol+U, an HSE06 relaxation, and the couplings in HSE06 and then in the three other methods, in VASP (160 atoms): 6,519 s on 16 vCPUs (AMD EPYC)."]}